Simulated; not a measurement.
{"formula": "Mn15Co4Ga", "space_group": "P4/mmm", "property": "magnetic moments under pressure", "method": {"name": "r²SCAN, from cells of slightly less and more volume with the shape and atoms relaxed, at 0 K", "program": "dft", "known_error": "In our tests of r²SCAN on three strongly magnetic metals, the net moment's fall with pressure was within 12% of the measured one in two of them, but three times too small in YFe₂, and in 29 crystals whose d ln m/d ln V was 1 or more, another meta-GGA found no magnetic order in half, and typically differed by a factor of two in the rest."}, "notes": ["r²SCAN can give V, Cr or Mn moments that are too large, or that the real metal lacks, and may then make it far too soft. In one test, on ten metals in which a third or more of the atoms were of those elements and had at least 1 μB, three bulk moduli were 24 to 43% below the measured ones, and the rest within 18%.", "The remaining notes are on the crystal's structure and ground state.", "r²SCAN puts the magnetic metals Cr, Fe and Co too low in energy beside many of their compounds, so one that has been made can seem unstable, most of all where that element is among its competing phases.", "r²SCAN can give a metal moments that are too large, or that the real one lacks, and can choose the wrong order.", "r²SCAN's large moments on Mn made several metals' volumes over 5% too large in our tests."], "caution": "The crystal's structure or ground state is in some doubt; see the notes after the results.", "structure": {"cell": {"a": 4.122, "c": 15.614}, "sites": [["Mn", "1a", 0, 0, 0], ["Mn", "2e", 0, 0.5, 0.5], ["Mn", "2g", 0, 0, 0.2045], ["Mn", "2g", 0, 0, 0.4012], ["Mn", "4i", 0, 0.5, 0.1057], ["Mn", "4i", 0, 0.5, 0.3026], ["Co", "2h", 0.5, 0.5, 0.2029], ["Co", "2h", 0.5, 0.5, 0.4013], ["Ga", "1c", 0.5, 0.5, 0]], "relaxed_in": "r²SCAN", "starting_structure": "a calculated one from the Alexandria database"}, "values": {"log_moment_slope_with_log_volume": 0.73, "hydrostatic_bulk_modulus_GPa": 100}, "ground_state": {"method": "r²SCAN", "program": "dft", "energy_above_hull_meV_per_atom": 82, "magnetic_order": "ferrimagnetic"}, "notes_on_the_results": {"notes": ["With 2% less and more volume (steps of 0.02 in ln V), and the shape and atoms relaxed, in the same magnetic order, the pressure changes by +2.08 and −1.94 GPa, which is a bulk modulus of 100 GPa. Each 1% of volume changes a by 0.34% and c by 0.31%.", "The integral of the spin density's size, which is 3.13 μB per atom, changes by −1.49% when squeezed and by +1.41% when stretched, so d ln m/d ln V is 0.73. The net moment changes by −0.337 and +0.259 μB per formula unit.", "The remaining notes are on the crystal's structure and ground state.", "The crystal's relaxation moved far from the starting structure."]}, "run_times": {"this_property": ["r²SCAN relaxation in a fixed cell, 7 runs (20 atoms, 324 k-points, spin-polarised): from 30 s (1 step) to 95 s (3 steps) on 16 vCPUs, summing to 6.3 min."]}}